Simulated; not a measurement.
{"formula": "Ba3F8", "space_group": "Cm", "property": "surface energy and band edges", "of": {"face": "(0 1 0)", "termination": "half a plane of BaF2, with F at 0.97 Å beneath it as cut"}, "method": {"name": "r²SCAN on a slab, with HSE06 for the band edges that are marked so", "program": "dft", "known_error": "Magnets with a gap are untested, and on ten faces of other crystals ionisation energies were on average 0.8 eV too low in r²SCAN and 0.4 eV off in HSE06, and up to 1.7 and 1.1 too low."}, "notes": ["The slab was started in the crystal's magnetic order, and no other was tried at the face.", "The band edges are the crystal's own, and leave out the face's states in the gap.", "The moments are sizes, for each element's outermost atoms, however deep those lie. Each is within a sphere whose radius is about 0.4 of its atom's shortest bond, so a change in that bond at the face changes the value by that alone.", "The cut leaves half of one plane on each side, and a face that ends in a whole plane can have very different values.", "The cut breaks 21.0 Ba–F (2.69 to 2.89 Å) bonds per nm², besides 6.0 F–F (1.94 to 1.95 Å) contacts, for the two new faces together.", "The slab's atoms weren't shaken in DFT, so any distortion that orders the orbitals at the face may have been missed. In our tests with a U on six faces whose ions have a choice of orbitals, shaking lowered two surface energies, by 12 and 23%.", "The slab is bare and stoichiometric. A learned potential (PET-OMat) chose its cut and starting positions, from which r²SCAN relaxed it, with its middle held. A reconstruction may have been missed.", "The remaining notes are on the crystal's structure and ground state.", "Where the moments lie on non-metals, the gap in r²SCAN can be far narrower than a hybrid functional's.", "r²SCAN can choose the wrong magnetic order, or give one to a crystal that really has none."], "caution": "Some of these results are doubtful; see the notes after them.", "structure": {"cell": {"a": 7.738, "b": 11.626, "c": 4.328, "beta": 94.58}, "sites": [["Ba", "2a", 0, 0, 0], ["Ba", "4b", 0.0308, 0.3181, 0.4941], ["F", "2a", 0.4301, 0, 0.1047], ["F", "2a", 0.6386, 0, 0.8808], ["F", "4b", 0.1124, 0.2192, 0.0089], ["F", "4b", 0.2144, 0.0832, 0.5301], ["F", "4b", 0.3554, 0.3732, 0.4862]], "relaxed_in": "r²SCAN", "starting_structure": "a calculated one from the Alexandria database", "slab": {"atoms": 66, "thickness_A": 17.4, "surface_cell": {"a": 8.56, "b": 8.66, "gamma": 64.3}}}, "values": {"surface_energy_J_per_m2": 0.4, "ionisation_energy_eV": 7.2, "electron_affinity_eV": 5.71, "ionisation_energy_hse06_eV": 8.19, "electron_affinity_hse06_eV": 4.95, "gap_at_face_eV": 1.09, "filled_surface_states_above_valence_top_eV": 0.21, "empty_surface_states_below_conduction_bottom_eV": 0.2, "tensile_surface_stress_averaged_over_directions_N_per_m": 0.2, "outer_atoms_move_out_from_slab_middle_A": {"Ba": -0.5, "F": -0.47}, "moment_within_spheres_of_topmost_atoms_μB": {"F": {"least": 0, "greatest": 0.48}}, "their_moment_within_spheres_in_the_crystal_μB": {"F": 0.47}}, "ground_state": {"method": "r²SCAN", "program": "dft", "energy_above_hull_meV_per_atom": 74, "magnetic_order": "ferromagnetic", "kind_of_order_is_decided_in_this_method": false}, "notes_on_the_results": {"notes": ["Those differ slightly, which adds to the error of any difference between the runs, and can by itself fail a check.", "Relaxing forms new F–F bonds of 1.97 Å in place of severed ones.", "The remaining notes are on the crystal's structure and ground state.", "The magnetic order is undecided, since the lowest states are too close to rank with confidence."]}, "run_times": {"this_property": ["The learned potential PET-OMat, first guess at the structure, which DFT may not use (11 atoms): 8 s on 4 vCPUs (AMD EPYC).", "The learned potential PET-OMat, screening and relaxations of candidate slabs, 3 runs (at most 96 atoms): from 1.8 min (1 face) to 11 min (14 faces) on 16 vCPUs (AMD EPYC), summing to 15 min.", "r²SCAN single point, 21 runs (spin-polarised): from 22 s (11 atoms, 189 k-points) to 19 min (55 atoms, 65 k-points, cell with vacuum) on 16 vCPUs, summing to 86 min.", "r²SCAN single point, 2 runs (11 atoms, spin-polarised): 33 s (60 k-points) and 40 s (70 k-points) on 4 vCPUs (Intel Xeon).", "r²SCAN relaxation in a fixed cell, 5 runs (spin-polarised, cell with vacuum): from 78 s (22 atoms, 12 k-points, 11 steps) to 11 min (33 atoms, 54 k-points, 12 steps) on 16 vCPUs, summing to 20 min.", "r²SCAN relaxation in a fixed cell, 2 runs (spin-polarised, cell with vacuum): 25 min (44 atoms, 4 k-points, 16 steps) and 29 min (55 atoms, 12 k-points, 7 steps) on 16 vCPUs (Intel Xeon).", "r²SCAN single point with band energies, 2 runs (spin-polarised, cell with vacuum): 93 s (55 atoms, 21 k-points, bands at 21 k-points) and 7.7 min (66 atoms, 16 k-points, bands at 20 k-points) on 16 vCPUs.", "r²SCAN single point with band energies (11 atoms, 45 k-points, bands at 1 k-point, spin-polarised): 20 s on 4 vCPUs (Intel Xeon).", "HSE06 single point with band energies (11 atoms, 45 k-points, bands at 6 k-points, spin-polarised): 55 s on 16 vCPUs (AMD EPYC).", "HSE06 single point, 3 runs (spin-polarised, cell with vacuum): from 1.7 min (22 atoms, 15 k-points) to 5.5 min (33 atoms, 8 k-points) on 16 vCPUs, summing to 9.8 min.", "Together these used 52 vCPU-hours.", "These runs were for 5 cuts of its faces together."]}}